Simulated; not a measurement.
{"formula": "Hf5Mn4Rh", "space_group": "P4/mmm", "property": "plasma frequency and Fermi velocity", "method": {"name": "r²SCAN", "program": "The DFT code and BoltzTraP2 26.3.1", "known_error": "In our tests on 28 metals, its plasma frequencies missed the measured ones by 13% in the median and were mostly too high, most of all in the magnets Fe and FeSn, at 1.7 and 2.6 times the measured."}, "notes": ["BoltzTraP2 interpolated the bands from 308 irreducible k-points. The sums over the Fermi surface are at 300 K, without spin–orbit coupling. The plasma frequency is Drude's, unscreened. All electrons are taken to have one mean free path λ, which isn't calculated. Correlations that make electrons heavier are left out.", "These are the figures of the magnetic order that is given, and can change much with that order.", "The remaining notes are on the crystal's structure and ground state.", "r²SCAN can give a metal moments that are too large, or that the real one lacks, and can choose the wrong order.", "r²SCAN's large moments on Mn made several metals' volumes over 5% too large in our tests."], "values": {"plasma_frequency_eV": 2.81, "rms_fermi_velocity_1e5_m_per_s": 2.57, "resistivity_times_mean_free_path_1e-16_ohm_m2": 17.7, "lowest_plasma_frequency_eV": 1.27, "highest_plasma_frequency_eV": 3.32, "resistivity_times_mean_free_path_along_best_axis_1e-16_ohm_m2": 12.7, "resistivity_times_mean_free_path_along_worst_axis_1e-16_ohm_m2": 81.4}, "structure": {"cell": {"a": 3.192, "c": 16.241}, "sites": [["Hf", "1a", 0, 0, 0], ["Hf", "2g", 0, 0, 0.2099], ["Hf", "2g", 0, 0, 0.3969], ["Mn", "2h", 0.5, 0.5, 0.1027], ["Mn", "2h", 0.5, 0.5, 0.3035], ["Rh", "1d", 0.5, 0.5, 0.5]], "relaxed_in": "r²SCAN", "starting_structure": "a calculated one from the Alexandria database"}, "ground_state": {"method": "r²SCAN", "program": "dft", "energy_above_hull_meV_per_atom": 88, "magnetic_order": "antiferromagnetic"}, "notes_on_the_results": {"notes": ["The plasma frequency is 3.32 eV in the ab plane and 1.27 along c, with a root mean square of 2.81. On their own k-mesh, these sums have 0.75 states per eV and atom at the Fermi level.", "The resistivity times λ is 12.7 × 10⁻¹⁶ Ω m² in the ab plane and 81.4 along c, with a harmonic mean of 17.7."]}, "run_times": {"this_property": ["r²SCAN single point with band energies, 5 runs (10 atoms, 512 k-points, spin-polarised): from 55 s (bands at 144 k-points) to 2.0 min (bands at 320 k-points) on 16 vCPUs, summing to 7.9 min.", "BoltzTraP2, band interpolation and Boltzmann transport, 3 runs (10 atoms, 22 bands): from 5 s (57 irreducible k-points) to 8 s (308 irreducible k-points) on 4 vCPUs (AMD EPYC), summing to 19 s.", "Together these used 2.1 vCPU-hours."]}}